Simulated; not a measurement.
{"formula": "NaSe2", "space_group": "I-42d", "property": "refractive index and optical absorption", "method": {"name": "r²SCAN+rVV10 by independent particles, moved to HSE06's gap, without excitons, local fields, phonons or spin–orbit coupling", "program": "dft", "known_error": "In our tests on 54 crystals with direct gaps over 1.2 eV, it missed the refractive index measured below the gap by 3% on average, while Abbe numbers were about a quarter too high, and absorption near the edge was often only half the measured."}, "notes": ["Local fields, which are strong in a molecule or a molecular ion, would lower the index most along its bonds, and can halve the birefringence.", "The onsets share the error of HSE06's gap. In our tests on 150 semiconductors to which it gave 1 to 4 eV, HSE06 missed the measured gap by 0.3 eV on average, and was up to about 1 eV too narrow in ionic ones.", "Coordinates of k are in the reciprocal axes of the conventional cell.", "The remaining notes are on the crystal's structure and ground state.", "The gap in r²SCAN+rVV10 is typically 20 to 30% too narrow, by our tests."], "caution": "Some of these results are doubtful; see the notes after them.", "structure": {"cell": {"a": 10.165, "c": 11.973}, "sites": [["Na", "8c", 0, 0, 0.193], ["Na", "8d", 0.2513, 0.25, 0.125], ["Se", "16e", 0.0186, 0.2292, 0.9551], ["Se", "16e", 0.1204, 0.64, 0.6572]], "relaxed_in": "r²SCAN+rVV10", "starting_structure": "a measured one from the Crystallography Open Database"}, "values": {"refractive_index_at_long_wavelengths": 2.52, "electronic_permittivity": 6.35, "refractive_index_at_589_nm": 3.12, "refractive_index_at_589_nm_by_polarisation": {"across c": 3.33, "along c": 2.65}, "birefringence_at_long_wavelengths": 0.338, "birefringence_at_589_nm": 0.687, "abbe_number": null, "onset_of_direct_absorption_at_1_per_μm_eV": 2.14, "onset_above_band_gap_eV": 0.06, "onset_of_direct_absorption_at_10_per_μm_eV": 2.23, "direct_absorption_at_589_nm_per_μm": 0.28, "efficiency_of_an_ideal_solar_cell_0.5_μm_thick_by_direct_absorption_percent": 19.5}, "ground_state": {"method": "r²SCAN+rVV10", "program": "dft", "energy_above_hull_meV_per_atom": 1, "magnetic_order": "none"}, "notes_on_the_results": {"notes": ["Every transition is moved up by 0.61 eV, which makes the least direct gap 2.10 eV, as in HSE06. The band gap in HSE06 is 2.08 eV, and without phonons nothing is absorbed between the two.", "The transition across r²SCAN+rVV10's least direct gap, at a point near k = (0.33, 0.33, 0), is weak: its Kane energy 2|p|²/m is 0.04 eV, as a mean over polarisations (0.06 across c and 0.00 along c). The first transition at that point whose mean Kane energy is 1 eV or more lies 1.34 eV higher.", "The polarisations' onsets lie close together: their spread, from where one reaches 1 per μm to where all do, is 0.02 eV.", "Up to 9 eV, the mean ε₂, smoothed by 0.1 eV, has peaks of 7.9 at 3.5 eV, 5.7 at 4.5 eV, 5.1 at 5.8 eV and 6.6 at 7.9 eV.", "Light of 589 nm lies above the direct gap, so the index there is the real part of a complex one, which we haven't tested and which can change fast with the wavelength. The mean index rises by 0.2377 from 656 to 486 nm, for an Abbe number of 9.0, which doesn't count, since the crystal absorbs at or near those wavelengths.", "Sunlight (AM1.5G) offers 12.9 mA/cm² above the band gap of 2.08 eV, of which a film 500 nm thick on a mirror, with no reflection at its front, absorbs 11.9. With only the radiative loss of a perfect absorber with that gap, a film's efficiency would be 19.5%.", "Spin–orbit coupling, which is left out, narrows the band gap by 0.07 eV, and may move the onsets by as much."]}, "run_times": {"this_property": ["HSE06 single point with band energies (24 atoms, 3×3×3 k-mesh, bands at 5 k-points): 73 s on 32 vCPUs (AMD EPYC).", "r²SCAN+rVV10 single point with independent-particle optics (24 atoms, 3×3×3 k-mesh, 276 bands, k·p interpolation between the k-points): 2.2 min on 4 vCPUs (AMD EPYC).", "r²SCAN+rVV10 single point with independent-particle optics (24 atoms, 3×3×3 k-mesh, 1 k-point for the optics, 36 empty bands): 72 s on 4 vCPUs (AMD EPYC).", "Together these used 52 vCPU-minutes."]}}